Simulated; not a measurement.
{"formula": "CsKAuH3", "space_group": "P6_3/mmc", "property": "relaxed structure and formation energy", "method": {"name": "r²SCAN", "program": "dft", "known_error": "On compounds other than oxides and halides in our tests, it missed measured formation enthalpies by 0.06 eV per atom and volumes by 1.6% on average. Its competing phases and elements may have used any of our builds. Put on one zero, their energies agreed within 0.13 meV per atom in nine of ten, but about one magnetic run in fifty ended in another state."}, "notes": ["A learned potential took the relaxation's first steps, and DFT finished it. No distortion of lower symmetry was looked for, except any that an order of spins or orbitals brings, so the crystal may be unstable against one.", "The values with spin–orbit coupling rest on a further run, with no atom moved. All the others leave it out.", "The hull is built from a list of measured and predicted phases of these elements, in the same method. Most of those were relaxed by a learned potential and then loosely by DFT, which in a few left the potential's cell as it was.", "In our tests the cohesive energies of 22 transition metals missed by 0.4 eV per atom on average, and a compound carries its elements' errors in proportion.", "The formation energy leaves out zero-point energy, which matters with so much hydrogen.", "The formation energy is relative to bcc Cs, bcc K, fcc Au and H₂ molecules.", "Our list of phases has no other structure of this formula, so none was compared.", "The gap in r²SCAN is typically 20 to 30% too narrow, by our tests."], "values": {"formation_energy_eV_per_atom": -0.272, "energy_above_hull_meV_per_atom": 45, "cohesive_energy_eV_per_atom": 2.27, "band_gap_eV": 2.59, "gap_is_direct": false, "least_direct_gap_eV": 2.88, "density_g_per_cm3": 4.56, "volume_Å3_per_atom": 22.59, "magnetic_order": "none", "formation_energy_with_spin_orbit_eV_per_atom": -0.277, "band_gap_with_spin_orbit_eV": 2.55, "least_direct_gap_with_spin_orbit_eV": 2.77, "dimensions_of_bonding": 3, "is_polar": false, "nearest_neighbours_Å": {"Au–H": 1.73, "K–H": 2.75, "Cs–H": 3.32}, "neighbours": {"Cs": "6 H at 3.32 Å", "K": "6 H at 2.75 Å [KH₆ octahedron, angles 82 to 98°]", "Au": "3 H at 1.73 Å [AuH₃ trigonal plane]", "H": "1 Au at 1.73 Å, 2 K at 2.75 Å and 2 Cs at 3.32 Å"}, "shortest_distances_of_other_pairs_Å": {"Cs–Au": 3.57, "K–K": 3.57}, "lowest_mixture_of_other_formulas": [{"formula": "CsAuH2", "space_group": "I4/mcm", "share_of_atoms": 0.667, "formation_energy_eV_per_atom": -0.33, "structure_is_from": "our own calculations"}, {"formula": "KH", "space_group": "Fm-3m", "share_of_atoms": 0.333, "formation_energy_eV_per_atom": -0.292, "structure_is_from": "the Materials Project"}], "energy_above_that_mixture_meV_per_atom": 45}, "structure": {"cell": {"a": 6.621, "c": 7.14}, "sites": [["Cs", "2c", "1/3", "2/3", 0.25], ["K", "2a", 0, 0, 0], ["Au", "2d", "1/3", "2/3", 0.75], ["H", "6h", 0.8174, 0.6348, 0.25]], "relaxed_in": "r²SCAN", "before_relaxation": {"source": "a calculated one from the Alexandria database", "space_group": "P6_3/mmc", "cell": {"a": 6.609, "c": 7.211}, "sites": [["Cs", "2c", "1/3", "2/3", 0.25], ["K", "2a", 0, 0, 0], ["Au", "2d", "1/3", "2/3", 0.75], ["H", "6h", 0.8194, 0.6388, 0.25]]}}, "notes_on_the_results": {"notes": ["No moments survive from a start with parallel spins.", "The band gap is indirect, from K to a point near k = (0, 0, 0.39). The least direct gap lies at a point near k = (0, 0, 0.36). Here k is in the reciprocal axes of the conventional cell."]}, "run_times": {"relaxation_and_ground_state": ["The learned potential PET-MAD, first guess at the structure, which DFT may not use (12 atoms): 9 s on 4 vCPUs (AMD EPYC).", "r²SCAN single point, 3 runs (12 atoms): from 10 s (3×3×3 k-mesh) to 16 s (6×6×6 k-mesh) on 4 vCPUs (Intel Xeon), summing to 39 s.", "r²SCAN relaxation (12 atoms, 4×4×4 k-mesh, 6 steps): 14 s on 4 vCPUs (Intel Xeon).", "r²SCAN single point with band energies, 3 runs (12 atoms, 4×4×4 k-mesh): from 14 s (bands at 31 k-points) to 16 s (bands at 54 k-points) on 4 vCPUs (Intel Xeon), summing to 45 s.", "r²SCAN+SOC single point with band energies (12 atoms, 3×3×3 k-mesh, bands at 13 k-points): 4 s on 16 vCPUs (AMD EPYC).", "Together these used 8.2 vCPU-minutes."]}}